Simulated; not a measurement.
{"material": "amorphous SiO₂/largely crystalline HfO₂ with an oxide layer of 50% Mg and 50% Rb", "family": "dipole layers between amorphous silica and largely crystalline hafnia", "design": {"dopant": "Rb", "codopant": "Mg", "share": 50}, "added_cations_1e14_per_cm2": {"Mg": 3.63, "Rb": 3.63}, "method": "Learned potentials made this structure. NEP89 quenched the two films, and PET-MAD relaxed them, and then, with every mass set to 25 u, melted the middle of the stack at 5000 K, held it at 3200 K for 4.5 ps, cooled it to 1400 K in 9 ps and then to 100 K, and relaxed it. r²SCAN at 500 eV (PAW, Γ point, dipole correction) then relaxed it for up to 12 steps, towards 0.12 eV/Å. Atoms tagged 0 stayed where the potentials put them, and those tagged 2 moved as one body. The undoped stacks' and crystalline oxides' values were calculated beforehand in the DFT code, with the same PAW files. A threshold shift is the vacuum step of a blank, which is the same stack with a layer of HfO₂, less this stack's.", "check_against_measurements": "This method missed its check: for six elements, differences between mean shifts were 0.32 V off, where 0.25 was allowed and predicting no change gives 0.44. That supports a large change's direction, and not its size. The other quantities are unchecked. No measured shift was compared for Rb.", "limits": "There is no silicon channel, gate metal or fixed charge, and the layer was put at the interface by hand. The potentials have no explicit long-range electrostatics. PET-MAD's energies favour large dipoles more than r²SCAN's do, so it probably exaggerates differences between layers. The slab's free faces can set its gap. The melt's height is fixed by an assumed volume for each oxide, which the added thickness mostly repeats.", "note": "This is one small glass. Its step scatters from glass to glass by 0.6 to 1.2 V, depending on the layer, so only the mean of many is a prediction. A state's shares are as the DFT code divides it among the atoms, and another division would give other shares.", "zero_of_the_shifts": "The blank only adds HfO₂ to HfO₂, which should shift nothing, yet its vacuum step lies 0.26 ± 0.05 V from that of the stack with no layer, for an unknown cause. So the zero of these shifts is unsure by about that much, and those from the blank were mostly more negative than the measured ones.", "threshold_shift_of_all_cells_V": {"mean": -1.329, "standard_error": 0.092, "cells": 126, "mean_from_the_stack_with_no_layer": -1.071}, "r2SCAN": {"vacuum_step_hafnia_less_silica_eV": 0.041, "slab_gap_eV": 3.792, "highest_filled_state_shares": {"O": 0.95, "Si": 0.0, "Hf": 0.05, "Rb": 0.0, "Mg": 0.0}, "lowest_empty_state_shares": {"O": 0.62, "Si": 0.16, "Hf": 0.02, "Rb": 0.14, "Mg": 0.06}, "threshold_shift_V": -1.039, "largest_force_left_eV_per_angstrom": 0.229, "dopants": {"Mg": {"effective_coordination_number": 4.03, "oxygen_bond_angstrom": 1.994, "share_of_its_oxygens_on_Si": 0.31, "share_of_its_oxygens_on_Hf": 0.75}, "Rb": {"effective_coordination_number": 5.56, "oxygen_bond_angstrom": 3.008, "share_of_its_oxygens_on_Si": 0.62, "share_of_its_oxygens_on_Hf": 0.38}}, "Si_O_Si_bridges": 46, "oxygens_on_one_Si": 5, "O_O_bonds": 0}, "structure_from_the_learned_potentials": {"cell_angstrom": [10.5, 10.5, 29.0], "elements": "O O Si Si Si Si O Si O O O Si O O O O O O O O Si Si Si Si O O O O O O O Si O O O O O O Si O Si O O O Si Si Si Si O O Si Si Si O O O Si O O O O O O Si Si Si O O O O O O Hf O O O Hf O Hf O O Hf Hf O Hf O O O O Hf O Hf Hf O O O O O O O O O O O O O O O O Hf O O Hf Hf O Hf O O O O Hf Hf Hf O Hf Hf Hf Hf O O O O O O Hf O O O O Hf Hf O O Hf Rb Mg Mg O O Mg Rb O Rb Mg O O Rb O", "tags": "01000011111001110101001001000010001001101101101111101111101100010011000011211122222122212221112211222121211111121222211212121221121122211211212111111111111111", "positions_angstrom": [[1.488, 1.186, 7.11], [3.537, 1.515, 9.922], [5.208, 3.607, 6.454], [2.001, 6.512, 8.675], [0.108, 1.765, 7.805], [2.524, 10.424, 6.884], [8.604, 3.393, 11.738], [8.308, 2.186, 12.784], [2.868, 3.372, 11.743], [3.939, 1.242, 12.521], [5.04, 1.689, 14.77], [10.142, 4.735, 8.105], [2.964, 9.984, 8.403], [8.79, 7.847, 10.552], [4.692, 9.733, 10.508], [9.499, 1.209, 12.156], [0.076, 7.246, 5.311], [6.754, 1.648, 12.699], [6.92, 10.474, 6.323], [5.494, 9.905, 13.085], [5.449, 0.636, 6.657], [6.545, 5.991, 6.596], [3.776, 4.301, 12.784], [3.738, 6.014, 6.319], [5.057, 3.62, 8.071], [6.705, 3.861, 10.019], [7.717, 6.801, 5.84], [5.443, 2.107, 5.977], [2.614, 6.814, 5.487], [1.752, 9.341, 5.952], [2.457, 7.049, 10.137], [5.653, 4.68, 9.134], [9.348, 0.839, 7.295], [1.266, 7.563, 7.679], [6.872, 7.862, 12.461], [9.539, 5.99, 7.284], [3.376, 6.123, 7.904], [4.663, 7.632, 11.672], [8.099, 4.407, 10.607], [9.103, 8.836, 6.426], [5.365, 1.037, 13.294], [0.134, 1.85, 9.462], [10.342, 3.314, 7.324], [9.849, 10.096, 10.274], [4.439, 3.106, 15.473], [9.23, 7.217, 6.24], [2.94, 1.798, 11.384], [5.8, 9.065, 11.653], [5.33, 4.576, 12.722], [9.175, 4.522, 9.406], [10.463, 0.972, 10.847], [4.172, 0.146, 9.282], [3.724, 6.478, 10.995], [8.647, 2.6, 14.284], [7.841, 5.736, 11.463], [9.35, 7.191, 13.181], [8.336, 7.2, 11.982], [7.96, 9.428, 8.52], [1.479, 1.023, 11.527], [7.133, 9.797, 10.94], [6.523, 4.466, 6.028], [3.907, 4.44, 5.891], [3.986, 0.092, 6.137], [8.415, 9.334, 10.065], [1.427, 7.761, 6.062], [8.323, 10.082, 7.093], [5.784, 3.931, 15.973], [3.075, 5.77, 12.343], [5.176, 6.732, 6.129], [1.083, 5.178, 8.715], [6.45, 5.825, 8.247], [5.37, 0.556, 8.276], [7.561, 1.677, 19.41], [7.664, 3.143, 17.744], [7.555, 4.188, 21.867], [4.14, 5.505, 17.869], [3.561, 7.021, 16.272], [0.607, 0.171, 17.996], [7.556, 7.969, 23.246], [0.56, 6.722, 21.665], [4.056, 4.194, 21.877], [5.806, 5.305, 22.15], [4.054, 7.972, 23.252], [9.358, 4.871, 16.256], [5.806, 0.06, 22.159], [0.556, 4.193, 21.876], [9.305, 1.423, 23.639], [2.518, 2.799, 19.421], [2.304, 1.428, 23.646], [4.055, 2.724, 23.27], [5.806, 1.425, 23.636], [0.466, 6.99, 19.589], [7.483, 7.035, 19.589], [0.547, 3.06, 17.892], [2.306, 9.12, 23.683], [2.305, 3.872, 23.689], [4.014, 0.172, 18.044], [9.37, 0.321, 20.027], [9.302, 3.868, 23.688], [0.558, 9.447, 21.866], [4.048, 1.475, 21.683], [7.822, 0.424, 17.945], [2.304, 6.678, 23.63], [5.738, 8.013, 19.958], [7.554, 1.47, 21.681], [5.633, 2.772, 19.241], [3.461, 3.02, 16.766], [2.231, 8.061, 19.436], [9.288, 8.137, 19.97], [5.935, 4.391, 18.114], [10.492, 7.995, 17.69], [4.044, 6.723, 21.666], [9.238, 9.502, 18.457], [0.557, 7.97, 23.251], [5.808, 9.116, 23.678], [2.306, 0.066, 22.164], [7.556, 9.443, 21.86], [7.52, 8.438, 18.096], [4.275, 8.09, 17.864], [4.054, 9.447, 21.866], [2.382, 9.494, 18.022], [0.555, 2.723, 23.271], [4.056, 1.456, 19.578], [9.307, 6.673, 23.618], [0.61, 1.661, 19.476], [9.306, 5.304, 22.15], [2.305, 5.31, 22.155], [4.108, 6.864, 19.564], [5.866, 0.365, 20.026], [5.809, 3.87, 23.689], [9.307, 2.785, 19.705], [2.274, 0.312, 20.022], [5.804, 6.676, 23.617], [0.557, 1.475, 21.684], [7.555, 2.721, 23.267], [2.406, 5.514, 19.936], [9.253, 5.58, 20.0], [9.304, 9.113, 23.676], [4.799, 7.033, 14.812], [9.313, 4.321, 18.307], [9.307, 0.06, 22.159], [2.394, 8.678, 16.166], [7.554, 6.717, 21.662], [2.255, 4.323, 18.061], [2.43, 8.987, 13.173], [5.77, 9.447, 18.561], [0.208, 6.339, 16.519], [7.486, 5.655, 18.076], [0.55, 5.509, 18.252], [5.56, 6.46, 13.152], [0.205, 4.846, 13.32], [4.584, 5.426, 10.119], [7.513, 8.04, 15.36], [7.862, 3.603, 15.747], [2.051, 5.693, 16.221], [5.734, 5.472, 19.961], [0.735, 1.773, 15.527], [3.445, 3.762, 14.296]]}, "structure_after_r2SCAN": {"cell_angstrom": [10.5, 10.5, 29.0], "elements": "O O Si Si Si Si O Si O O O Si O O O O O O O O Si Si Si Si O O O O O O O Si O O O O O O Si O Si O O O Si Si Si Si O O Si Si Si O O O Si O O O O O O Si Si Si O O O O O O Hf O O O Hf O Hf O O Hf Hf O Hf O O O O Hf O Hf Hf O O O O O O O O O O O O O O O O Hf O O Hf Hf O Hf O O O O Hf Hf Hf O Hf Hf Hf Hf O O O O O O Hf O O O O Hf Hf O O Hf Rb Mg Mg O O Mg Rb O Rb Mg O O Rb O", "tags": "01000011111001110101001001000010001001101101101111101111101100010011000011211122222122212221112211222121211111121222211212121221121122211211212111111111111111", "positions_angstrom": [[1.488, 1.186, 7.11], [3.524, 1.501, 9.898], [5.208, 3.607, 6.454], [2.001, 6.512, 8.675], [0.108, 1.765, 7.805], [2.524, 10.424, 6.884], [8.653, 3.135, 11.549], [8.28, 1.951, 12.596], [2.793, 3.28, 11.706], [3.918, 1.107, 12.448], [5.168, 1.45, 14.634], [10.142, 4.735, 8.105], [2.964, 9.984, 8.403], [8.78, 7.647, 10.391], [4.75, 9.683, 10.441], [9.443, 0.925, 12.02], [0.076, 7.246, 5.311], [6.713, 1.502, 12.445], [6.92, 10.474, 6.323], [5.545, 9.752, 12.983], [5.449, 0.636, 6.657], [6.545, 5.991, 6.596], [3.798, 4.189, 12.684], [3.738, 6.014, 6.319], [5.057, 3.62, 8.071], [6.719, 3.905, 10.028], [7.717, 6.801, 5.84], [5.443, 2.107, 5.977], [2.614, 6.814, 5.487], [1.752, 9.341, 5.952], [2.461, 7.026, 10.146], [5.653, 4.68, 9.134], [9.348, 0.839, 7.295], [1.266, 7.563, 7.679], [6.99, 7.71, 12.365], [9.539, 5.99, 7.284], [3.376, 6.123, 7.904], [4.762, 7.53, 11.569], [8.152, 4.315, 10.609], [9.103, 8.836, 6.426], [5.373, 0.87, 13.131], [0.107, 1.765, 9.449], [10.342, 3.314, 7.324], [9.96, 9.88, 10.167], [4.593, 2.883, 15.28], [9.23, 7.217, 6.24], [2.903, 1.707, 11.361], [5.842, 8.93, 11.564], [5.349, 4.42, 12.498], [9.18, 4.518, 9.39], [10.474, 0.793, 10.765], [4.172, 0.146, 9.282], [3.739, 6.424, 10.982], [8.632, 2.315, 14.09], [8.078, 5.55, 11.64], [9.61, 7.277, 12.988], [8.48, 7.119, 11.914], [7.96, 9.428, 8.52], [1.465, 0.897, 11.474], [7.213, 9.647, 10.909], [6.523, 4.466, 6.028], [3.907, 4.44, 5.891], [3.986, 0.092, 6.137], [8.475, 9.187, 10.013], [1.427, 7.761, 6.062], [8.323, 10.082, 7.093], [5.929, 3.747, 15.658], [3.096, 5.68, 12.305], [5.176, 6.732, 6.129], [1.083, 5.178, 8.715], [6.45, 5.825, 8.247], [5.37, 0.556, 8.276], [7.714, 1.342, 19.015], [7.788, 2.849, 17.418], [7.709, 3.831, 21.485], [4.265, 5.247, 17.529], [3.683, 6.751, 15.957], [0.755, -0.122, 17.613], [7.71, 7.612, 22.864], [0.714, 6.366, 21.283], [4.209, 3.837, 21.495], [5.96, 4.948, 21.769], [4.208, 7.615, 22.87], [9.532, 4.556, 15.898], [5.96, -0.296, 21.777], [0.71, 3.836, 21.495], [9.459, 1.066, 23.257], [2.635, 2.474, 19.113], [2.458, 1.071, 23.264], [4.209, 2.367, 22.888], [5.96, 1.068, 23.255], [0.599, 6.685, 19.234], [7.635, 6.72, 19.22], [0.709, 2.756, 17.545], [2.46, 8.764, 23.301], [2.459, 3.516, 23.308], [4.156, -0.107, 17.651], [9.504, -0.013, 19.642], [9.456, 3.512, 23.306], [0.712, 9.09, 21.485], [4.202, 1.118, 21.302], [8.052, 0.154, 17.49], [2.458, 6.321, 23.248], [5.885, 7.676, 19.61], [7.708, 1.114, 21.299], [5.785, 2.454, 18.901], [3.694, 2.747, 16.607], [2.367, 7.726, 19.077], [9.426, 7.818, 19.602], [6.064, 4.105, 17.815], [10.651, 7.704, 17.34], [4.197, 6.366, 21.284], [9.387, 9.182, 18.08], [0.711, 7.614, 22.869], [5.962, 8.759, 23.296], [2.46, -0.291, 21.782], [7.71, 9.086, 21.478], [7.643, 8.149, 17.738], [4.382, 7.834, 17.541], [4.208, 9.091, 21.485], [2.53, 9.201, 17.683], [0.709, 2.366, 22.889], [4.208, 1.158, 19.198], [9.461, 6.316, 23.236], [0.758, 1.334, 19.112], [9.459, 4.947, 21.768], [2.459, 4.954, 21.773], [4.238, 6.568, 19.217], [6.03, 0.031, 19.622], [5.962, 3.513, 23.307], [9.456, 2.455, 19.333], [2.434, -0.037, 19.625], [5.958, 6.319, 23.235], [0.711, 1.118, 21.302], [7.709, 2.364, 22.885], [2.558, 5.176, 19.579], [9.404, 5.255, 19.628], [9.458, 8.757, 23.294], [5.039, 6.804, 14.621], [9.47, 4.002, 17.964], [9.461, -0.297, 21.778], [2.508, 8.4, 15.81], [7.708, 6.36, 21.281], [2.397, 4.027, 17.786], [1.781, 8.544, 13.022], [5.872, 9.103, 18.238], [0.338, 6.064, 16.188], [7.638, 5.338, 17.718], [0.697, 5.211, 17.898], [5.813, 6.221, 13.017], [0.219, 4.621, 13.192], [4.53, 5.365, 10.065], [7.234, 8.736, 15.074], [7.95, 3.431, 15.488], [2.174, 5.43, 15.829], [5.88, 5.15, 19.6], [0.73, 1.476, 15.212], [3.565, 3.538, 14.154]]}, "run_times": ["melt and quench of 2 cells with the learned potential PET-MAD, 64 runs (158 atoms): 4,064 to 5,571 s each on 4 vCPUs (AMD EPYC).", "r²SCAN relaxation, 126 runs (158 atoms): 115 to 1,168 s each on 16 vCPUs (AMD EPYC, Intel Xeon).", "HSE06 single point, 4 runs (158 atoms): 514 to 966 s each on 16 vCPUs (AMD EPYC, Intel Xeon)."]}